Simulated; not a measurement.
{"formula": "Ba(NH3)(BH4)2", "space_group": "Pnma", "property": "surface energy and band edges", "of": {"face": "(0 0 1)", "termination": "H, with 2 H at 0.40 Å beneath it as cut"}, "method": {"name": "r²SCAN on a slab, with HSE06 for the band edges that are marked so", "program": "dft", "known_error": "In our tests on ten faces, ionisation energies were on average 0.4 eV off in HSE06 and 0.8 in r²SCAN, and up to 1.1 and 1.7 too low (MgO), and seven faces' affinities 0.3 and 0.4 eV off on average, and up to 0.9 and 1.2; the surface energy is untested."}, "notes": ["The band edges are the crystal's own, and leave out the face's states in the gap.", "The cut breaks 9.4 Ba–H (2.76 to 2.94 Å) bonds per nm², for the two new faces together.", "The slab is bare and stoichiometric. A learned potential (PET-OMat) chose its cut and starting positions, from which r²SCAN relaxed it, with its middle held. A reconstruction may have been missed.", "The remaining notes are on the crystal's structure and ground state.", "The gap in r²SCAN is typically 20 to 30% too narrow, by our tests."], "caution": "Some of these results are doubtful; see the notes after them.", "values": {"surface_energy_J_per_m2": 0.19, "ionisation_energy_eV": 7.4, "electron_affinity_eV": 1.06, "ionisation_energy_hse06_eV": 8.1, "electron_affinity_hse06_eV": 0.82, "gap_at_face_eV": 5.84, "filled_surface_states_above_valence_top_eV": 0.21, "empty_surface_states_below_conduction_bottom_eV": 0.29, "tensile_surface_stress_averaged_over_directions_N_per_m": 0.1, "outer_atoms_move_out_from_slab_middle_A": {"H": -0.04}}, "structure": {"cell": {"a": 12.733, "b": 5.007, "c": 9.178}, "sites": [["Ba", "4c", 0.1598, 0.25, 0.073], ["B", "4c", 0.228, 0.25, 0.3921], ["B", "4c", 0.4737, 0.25, 0.6603], ["N", "4c", 0.3813, 0.25, 0.0568], ["H", "4c", 0.1334, 0.25, 0.3718], ["H", "4c", 0.244, 0.25, 0.5233], ["H", "4c", 0.3921, 0.25, 0.7296], ["H", "4c", 0.4032, 0.25, 0.9504], ["H", "4c", 0.4503, 0.25, 0.5306], ["H", "8d", 0.0248, 0.0498, 0.8136], ["H", "8d", 0.0852, 0.5877, 0.6039], ["H", "8d", 0.2328, 0.5518, 0.835]], "relaxed_in": "r²SCAN", "starting_structure": "a measured one from the Crystallography Open Database", "slab": {"atoms": 180, "thickness_A": 27.5, "surface_cell": {"a": 5.01, "b": 12.73, "gamma": 90.0}}}, "ground_state": {"method": "r²SCAN", "program": "dft", "energy_above_hull_meV_per_atom": 0, "magnetic_order": "none"}, "notes_on_the_results": {"notes": ["The lowest of the face's empty states lies only 1.35 eV under the vacuum level, and so may reach well outside the face.", "The gap is wider than any in our tests, so the band edges may be off by more than in those.", "The remaining notes are on the crystal's structure and ground state.", "Its volume ends 5% smaller than in the measured structure from which it began, which is beyond the usual error.", "The crystal's relaxation began in space group P2_12_12_1 with 60 atoms in the primitive cell, and ended within 0.03 Å of the higher symmetry of space group Pnma."]}, "run_times": {"this_property": ["The learned potential PET-OMat, first guess at the structure, which DFT may not use (60 atoms): 11 s on 4 vCPUs (Intel Xeon).", "The learned potential PET-OMat, screening and relaxations of candidate slabs, 4 runs: from 10 min (at most 128 atoms, 1 face) to 36 min (at most 200 atoms, 8 faces) on 16 vCPUs, summing to 71 min.", "r²SCAN relaxation in a fixed cell, 6 runs (8 k-points, cell with vacuum): from 22 s (120 atoms, 4 steps) to 2.4 min (120 atoms, 15 steps) on 16 vCPUs, summing to 6.8 min.", "r²SCAN single point, 12 runs: from 8 s (60 atoms, 6 k-points, cell with vacuum) to 61 s (180 atoms, 8 k-points, cell with vacuum) on 16 vCPUs, summing to 4.6 min.", "r²SCAN single point with band energies, 3 runs (bands at 18 k-points, cell with vacuum): from 54 s (120 atoms, 12 k-points) to 2.9 min (180 atoms, 8 k-points) on 16 vCPUs (Intel Xeon), summing to 6.2 min.", "r²SCAN single point with band energies, 2 runs (60 atoms, bands at 1 k-point): 26 s (8 k-points) and 37 s (16 k-points) on 4 vCPUs (Intel Xeon).", "HSE06 single point with band energies (60 atoms, 8 k-points, bands at 5 k-points): 48 s on 16 vCPUs (Intel Xeon).", "HSE06 single point, 3 runs (cell with vacuum): from 32 s (60 atoms, 6 k-points) to 42 s (120 atoms, 3 k-points) on 16 vCPUs (AMD EPYC), summing to 1.8 min.", "Together these used 24 vCPU-hours.", "These runs were for 3 cuts of its faces together."]}}